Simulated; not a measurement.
{"formula": "Ca5(BO3)3F", "space_group": "Cm", "property": "relaxed structure and formation energy", "method": {"name": "r²SCAN", "program": "dft", "known_error": "On oxides and halides in our tests, it missed measured formation enthalpies by 0.07 eV per atom and volumes by 1% on average. Its competing phases and elements may have used one too. Put on one zero, their energies agreed within 0.13 meV per atom in nine of ten, but about one magnetic run in fifty ended in another state."}, "notes": ["A learned potential took the relaxation's first steps, and DFT finished it. No distortion of lower symmetry was looked for, except any that an order of spins or orbitals brings, so the crystal may be unstable against one.", "The hull is built from a list of measured and predicted phases of these elements, in the same method. Most of those were relaxed by a learned potential and then loosely by DFT, which in a few left the potential's cell as it was.", "A label such as Ca1 counts that element's sites, in the structure's order.", "The formation energy is relative to fcc Ca, α-rhombohedral B, O₂ molecules and F₂ molecules.", "Our list of phases has no other structure of this formula, so none was compared.", "The gap in r²SCAN is typically 20 to 30% too narrow, by our tests."], "values": {"formation_energy_eV_per_atom": -3.233, "energy_above_hull_meV_per_atom": 4, "cohesive_energy_eV_per_atom": 6.31, "band_gap_eV": 4.91, "gap_is_direct": true, "least_direct_gap_eV": 4.91, "density_g_per_cm3": 2.91, "volume_Å3_per_atom": 12.56, "magnetic_order": "none", "dimensions_of_bonding": 3, "is_polar": true, "nearest_neighbours_Å": {"B–O": 1.37, "Ca–O": 2.26, "Ca–F": 2.36}, "neighbours": {"Ca1": "4 O (1 at 2.26, 1 at 2.31 and 2 at 2.38 Å) and 2 F at 2.36 and 2.46 Å [CaO₄F₂ octahedron, angles 81 to 101°]", "Ca2": "5 O at 2.28 to 2.35 Å and 1 F at 2.39 Å [CaO₅F octahedron, angles 80 to 99°]", "Ca3": "8 O (6 at 2.33 to 2.54 and 2 at 2.89 to 3.00 Å)", "B1 and B2": "3 O at 1.37 to 1.38 Å", "O1": "1 B at 1.37 Å and 4 Ca (1 at 2.26, 1 at 2.31 and 2 at 2.89 Å)", "O2, O3 and O5": "1 B at 1.38 Å and 3 Ca at 2.29 to 2.50 Å", "O4": "1 B at 1.38 Å and 4 Ca (3 at 2.28 to 2.54 and 1 at 3.00 Å)", "F": "4 Ca (1 at 2.36, 2 at 2.39 and 1 at 2.46 Å)"}, "shortest_distances_of_other_pairs_Å": {"Ca–B": 2.76, "Ca–Ca": 3.53}, "lowest_mixture_of_other_formulas": [{"formula": "Ca3(BO3)2", "space_group": "R-3c", "share_of_atoms": 0.917, "formation_energy_eV_per_atom": -3.146, "structure_is_from": "the Materials Project"}, {"formula": "CaF2", "space_group": "Fm-3m", "share_of_atoms": 0.083, "formation_energy_eV_per_atom": -4.245, "structure_is_from": "the Materials Project"}], "energy_above_that_mixture_meV_per_atom": 4}, "measured": ["Measured at an unlisted temperature: a = 8.129 Å, b = 16.051 Å, c = 3.539 Å and β = 100.94° (Acta Crystallographica C 45, 1861, 1989; COD 2018872). The relaxed volume is 0.2% smaller. In the measured cell, the relaxed fractional coordinates put every atom within 0.03 Å of its measured place.", "Measured: volume 12.59 Å³/atom (diffraction)."], "structure": {"cell": {"a": 8.122, "b": 16.041, "c": 3.534, "beta": 100.77}, "sites": [["Ca", "2a", 0, 0, 0], ["Ca", "4b", 0.112, 0.3824, 0.2933], ["Ca", "4b", 0.235, 0.1783, 0.6357], ["B", "2a", 0.3542, 0, 0.6758], ["B", "4b", 0.4194, 0.304, 0.0495], ["O", "2a", 0.1822, 0, 0.5869], ["O", "4b", 0.0569, 0.1453, 0.06], ["O", "4b", 0.2639, 0.3272, 0.8476], ["O", "4b", 0.4321, 0.2282, 0.2368], ["O", "4b", 0.4413, 0.0742, 0.7212], ["F", "2a", 0.7952, 0, 0.3928]], "relaxed_in": "r²SCAN", "before_relaxation": {"source": "a measured one from the Crystallography Open Database", "space_group": "Cm", "cell": {"a": 8.129, "b": 16.051, "c": 3.539, "beta": 100.94}, "sites": [["Ca", "2a", 0, 0, 0], ["Ca", "4b", 0.1125, 0.3825, 0.2958], ["Ca", "4b", 0.2343, 0.1782, 0.6337], ["B", "2a", 0.3556, 0, 0.674], ["B", "4b", 0.42, 0.3043, 0.047], ["O", "2a", 0.1826, 0, 0.581], ["O", "4b", 0.0566, 0.1439, 0.055], ["O", "4b", 0.263, 0.3278, 0.843], ["O", "4b", 0.4359, 0.2293, 0.235], ["O", "4b", 0.444, 0.0737, 0.722], ["F", "2a", 0.7952, 0, 0.388]]}}, "notes_on_the_results": {"notes": ["Through its 4 O and 2 F, Ca1 shares edges with 6 Ca, and corners with 4 Ca (Ca–F–Ca 114 to 115°) and 4 B. Through its 5 O and 1 F, Ca2 shares edges with 5 Ca, and corners with 4 Ca (Ca–F/O–Ca 104 to 122°) and 5 B. Through its 8 O, Ca3 shares edges with 7 Ca and 3 B, and corners with 6 Ca and 2 B. Through its 3 O, each B shares edges with 2 Ca, and corners with 6 Ca.", "The relaxed crystal is itself among the listed phases, one from the Materials Project, and the Materials Project or the COD lists a sample in its space group.", "No moments survive from a start with parallel spins.", "The band gap is direct, at Γ."]}, "run_times": {"relaxation_and_ground_state": ["r²SCAN single point (18 atoms, 48 k-points, spin-polarised): 28 s on 4 vCPUs (AMD EPYC).", "r²SCAN single point (18 atoms, 192 k-points): 8 s on 16 vCPUs (AMD EPYC).", "r²SCAN relaxation (18 atoms, 48 k-points, 5 steps): 12 s on 16 vCPUs (Intel Xeon).", "r²SCAN single point with band energies (18 atoms, 48 k-points, bands at 94 k-points): 40 s on 16 vCPUs (Intel Xeon).", "r²SCAN single point with band energies (18 atoms, 48 k-points, bands at 15 k-points): 13 s on 4 vCPUs (AMD EPYC).", "Together these used 19 vCPU-minutes."]}}